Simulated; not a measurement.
{"formula": "BaAgAs", "space_group": "P6_3/mmc", "property": "self-trapping of a carrier as a small polaron", "of": {"carrier": "electron"}, "method": {"name": "r²SCAN+rVV10 supercell at one k-point, searched from several distortions in PBEsol, with the carrier's self-interaction avoided by taking its energy from an orbital of the distorted, neutral cell and its forces from a run with a twentieth of it", "program": "VASP 6.6.1, with our DFT code for the permittivities", "known_error": "In 34 cases in oxides and halides, of which only three were free holes, it agreed with measurement on whether a carrier traps itself."}, "notes": ["A starting distortion around a single atom was calculated for Ba and Ag, and for no other element."], "caution": "The crystal's structure or ground state is in some doubt; see the notes after the results.", "structure": {"cell": {"a": 4.607, "c": 8.91}, "sites": [["Ba", "2a", 0, 0, 0], ["Ag", "2c", "1/3", "2/3", 0.25], ["As", "2d", "1/3", "2/3", 0.75]], "relaxed_in": "r²SCAN+rVV10", "starting_structure": "a measured one from the Crystallography Open Database"}, "values": {"trapping_energy_eV": 0.0}, "ground_state": {"method": "r²SCAN+rVV10", "program": "our DFT code", "energy_above_hull_meV_per_atom": 0, "magnetic_order": "none"}, "notes_on_the_results": {"notes": ["The supercell has 48 atoms, and its images lie 12.0 Å apart. In that cell, at one mean-value k-point, away from Γ, VASP relaxed two starting distortions with PBEsol, in which none bound the electron, and then the likeliest of them with r²SCAN+rVV10. In r²SCAN+rVV10, at that k-point, the undistorted cell's lowest empty orbital is 61% on Ba, 31% on Ag and 8% on As, counting only what lies within spheres about the atoms, which would miss much of it if it is s-like.", "No self-trapped electron was found. From the likeliest starting structure it spread too far to count as localised in both functionals, even when the forces that it exerts on the atoms were artificially increased. So the trapping energy is given as 0. A large polaron, wider than the cell, isn't ruled out.", "The remaining notes are on the crystal's structure and ground state.", "In r²SCAN+rVV10, a gap as narrow as this crystal's is often half the real one, or less."]}, "run_times": {"this_property": ["Our DFT code, r²SCAN single point, 2 runs (6 atoms): 6 s (75 k-points) and 8 s (320 k-points) on 4 vCPUs (AMD EPYC).", "Our DFT code, r²SCAN single point with band energies, 2 runs (6 atoms, 196 k-points): 8 s (bands at 3 k-points) and 19 s (bands at 76 k-points) on 4 vCPUs (AMD EPYC).", "Our DFT code, r²SCAN DFPT permittivity and Born charges with their ground state (6 atoms, 75 k-points): 5.0 min on 4 vCPUs (Intel Xeon).", "Our DFT code, r²SCAN DFPT Γ-point phonons with their ground state (6 atoms, 75 k-points): 16 min on 4 vCPUs (Intel Xeon)."]}}